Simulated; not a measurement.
{"formula": "La2VRh3As4", "space_group": "P-4m2", "property": "altermagnetism and spin splitting", "method": {"name": "r²SCAN", "program": "dft", "known_error": "Its classing of a given order agreed with a second analysis for all 137 antiferromagnets in our tests, so it is as sure as the calculated order and structure."}, "notes": ["The remaining notes are on the crystal's structure and ground state.", "r²SCAN can give a metal moments that are too large, or that the real one lacks, and can choose the wrong order."], "values": {"is_altermagnet": false, "largest_spin_moment_within_a_sphere_μB": 2.1}, "structure": {"cell": {"a": 4.356, "c": 9.988}, "sites": [["La", "2g", 0, 0.5, 0.2608], ["V", "1a", 0, 0, 0], ["Rh", "1b", 0.5, 0.5, 0], ["Rh", "2g", 0, 0.5, 0.6134], ["As", "1c", 0.5, 0.5, 0.5], ["As", "1d", 0, 0, 0.5], ["As", "2g", 0, 0.5, 0.8669]], "relaxed_in": "r²SCAN", "starting_structure": "a calculated one from the Alexandria database"}, "ground_state": {"method": "r²SCAN", "program": "dft", "energy_above_hull_meV_per_atom": 41, "magnetic_order": "antiferromagnetic"}, "notes_on_the_results": {"notes": ["In the calculated order, spins are parallel out to 9.74 Å, and opposed in all of the V–V pairs at 9.99 Å and in all at 10.90 Å. The real crystal's pattern can be another.", "It isn't an altermagnet, since a translation takes one spin's atoms to the other's, which makes the two spins' bands the same at every k-point. None of the orders that were searched is one."]}}